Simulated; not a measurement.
{"formula": "V5Mo4Zn", "space_group": "P4/mmm", "property": "orbital make-up of the electronic states", "method": {"name": "r²SCAN, with Löwdin's projections of the states", "program": "our DFT code", "known_error": "In our tests on 61 crystals, our DFT code and VASP agreed within 0.05 eV on a centre and 1 point on a share nine times in ten, but another choice of orbitals often changes a share by 10 to 60% of itself, and typically moves a centre by 0.1 eV, or by 0.3 for an early metal's d and 0.7 for a metal's p."}, "notes": ["Our DFT code projects the states on free atoms' orbitals, made orthogonal by Löwdin's method, and our own script averages over energy, so counts and shares are approximate.", "A shell's centre is the mean energy of the middle 80% of its filled states, over all its element's atoms, and its marks are the means around their 10% and 90% points. Its count includes its share of the bonds, so a formally empty shell has one too.", "In our tests against measurement (in arXiv:1505.05245 and arXiv:2007.11150), r²SCAN put the d states of Zn and Cd 1.6 to 3.2 eV too high.", "Energies are from the Fermi level, and states are counted down to −17 eV. A shell may have gaps between its marks, so its centre is a mean and needn't be a level. Weight in a distant band can pull a mark far out, and the centre too.", "Densities of states are of both spins, and are converged to about 5%, except beside narrow peaks and in dips. Those at the Fermi level are averaged over about 0.1 eV, so beside a steep edge they take in its tail.", "The rest of the states lies in shells that aren't named, such as most elements' outer s, or in no orbital, as between the atoms. Most metals' empty p shells aren't projected on, so their neighbours' counts and shares take in part of that weight."], "caution": "The crystal's structure or ground state is in some doubt; see the notes after the results.", "structure": {"cell": {"a": 3.081, "c": 14.977}, "sites": [["V", "1a", 0, 0, 0], ["V", "2g", 0, 0, 0.203], ["V", "2g", 0, 0, 0.4], ["Mo", "2h", 0.5, 0.5, 0.1014], ["Mo", "2h", 0.5, 0.5, 0.3055], ["Zn", "1d", 0.5, 0.5, 0.5]], "relaxed_in": "r²SCAN", "starting_structure": "a calculated one from the Alexandria database"}, "values": {"filled_shells": {"V 3d": {"electrons_per_atom": 3.9, "centre_eV": -1.61, "lower_mark_eV": -3.5, "upper_mark_eV": -0.3}, "Mo 4d": {"electrons_per_atom": 5.4, "centre_eV": -2.18, "lower_mark_eV": -3.8, "upper_mark_eV": -0.6}, "Zn 3d": {"electrons_per_atom": 9.9, "centre_eV": -7.16, "lower_mark_eV": -7.4, "upper_mark_eV": -6.9}}, "states_at_the_fermi_level_per_eV_per_atom": 0.68, "mean_states_per_eV_per_atom_in_ranges_from_the_fermi_level": {"−1.5 to 0 eV": 1.27, "−0.3 to 0 eV": 1.01, "0 to 0.3 eV": 0.5, "0 to 1.5 eV": 0.68}, "shares_at_the_fermi_level_percent": {"V 3d": 54, "Mo 4d": 27, "the rest": 18}, "states_at_the_fermi_level_per_eV_per_atom_of_its_element": {"V 3d": 0.73, "Mo 4d": 0.46, "Zn 3d": 0.021}}, "ground_state": {"method": "r²SCAN", "program": "our DFT code", "energy_above_hull_meV_per_atom": 34, "magnetic_order": "antiferromagnetic"}, "notes_on_the_results": {"notes": ["Within 1.5 eV of the Fermi level the density of states, per eV and atom and averaged over about 0.1 eV, is highest (1.53) at −0.75 eV. Within 1.5 eV of the Fermi level it is lowest (0.44) at +0.25 eV.", "The remaining notes are on the crystal's structure and ground state.", "DFT often gives a metal weak moments that the real one lacks, so this one's may not be real."]}, "run_times": {"this_property": ["Our DFT code, r²SCAN single point with density of states (10 atoms, 432 k-points, 2,205-point k-mesh for the density of states, spin-polarised): 88 s on 16 vCPUs (AMD EPYC)."]}}